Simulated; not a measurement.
{"formula": "Sc3Ir2Zn3", "space_group": "P-62m", "property": "electric field gradients and quadrupole couplings", "method": {"name": "r²SCAN", "program": "dft", "known_error": "These runs use's own PAW data, which differ from the ground state's."}, "notes": ["The gradients are for atoms at rest. Vzz is the tensor's principal value of largest size. A coupling is the size of eQVzz/h, for the isotope's tabulated quadrupole moment Q (Stone, IAEA, INDC(NDS)-0833, 2021).", "Spin–orbit coupling is left out, which can move the gradients at and beside Ir. In our tests it moved some heavy elements' by next to nothing, and Bi's in Bi₂Se₃ by over half."], "caution": "Some of these results are doubtful; see the notes after them.", "structure": {"cell": {"a": 6.836, "c": 3.508}, "sites": [["Sc", "3f", 0.4145, 0, 0], ["Ir", "2d", "1/3", "2/3", 0.5], ["Zn", "3g", 0.7722, 0, 0.5]], "relaxed_in": "r²SCAN", "starting_structure": "a calculated one from the Alexandria database"}, "values": {"sites": {"Sc": {"Vzz_1e21_V_per_m2": 5.4, "asymmetry": 0.17, "isotope": "45Sc", "quadrupole_coupling_size_MHz": 28.7, "highest_NQR_line_MHz": 6.14}, "Ir": {"Vzz_1e21_V_per_m2": 21.8, "asymmetry": 0.0, "Vzz_axis": "along c", "isotope": "191Ir", "quadrupole_coupling_size_MHz": 431, "highest_NQR_line_MHz": 215}, "Zn": {"Vzz_1e21_V_per_m2": 6.86, "asymmetry": 0.32, "isotope": "67Zn", "quadrupole_coupling_size_MHz": 20.2, "highest_NQR_line_MHz": 5.96}}}, "ground_state": {"method": "r²SCAN", "program": "dft", "energy_above_hull_meV_per_atom": 121, "magnetic_order": "none"}, "notes_on_the_results": {"notes": ["By Löwdin's projections in the DFT code, Ir's d orbitals hold 8.32 electrons, and dxy + dx²−y² − (dxz + dyz)/2 − dz² is +0.02, with z along the axis of Vzz. These counts move charge from anions to cations, so they compare only between sites with like neighbours, and to about 0.03 electron. A positive imbalance makes Vzz more positive, but uneven p orbitals, which aren't counted, often outweigh it.", "The gradient at Ir is less sure than the known error says.", "At Sc and Zn, a coarser mesh of k-points may change the gradient by up to a quarter, or by 0.04 × 10²¹ V/m² where it is small."]}, "run_times": {"this_property": ["r²SCAN single point with electric field gradients (8 atoms, 3,312 k-points): 73 s on 4 vCPUs (Intel Xeon).", "r²SCAN single point with electric field gradients on a coarser k-mesh as a check (8 atoms, 1,800 k-points): 38 s on 4 vCPUs (Intel Xeon).", "r²SCAN single point (8 atoms, 896 k-points): 30 s on 4 vCPUs (AMD EPYC).", "Together these used 9.4 vCPU-minutes."]}}